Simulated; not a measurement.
{"fragment": "Mo(NH)Cl", "formula": "MoHNCl", "face": "β-Mo₂N(001)", "about": "Part of a network of reactions for the thermal atomic layer deposition of Mo2N on itself. The slab was cut from the crystal at rev-vdW-DF2's lattice (a = 4.244, c = 7.987 Å), and is 10.3 Å thick, with its lowest 67% of atoms held and Mo and N outermost. In rev-vdW-DF2 it had the lowest surface energy of 12 endings with the film's own formula, of 8 low-index faces that aren't polar, each in its smallest cell. In rev-vdW-DF2's tests of this slab with Cl, CO and an adatom, a finer k-mesh than the energies' moved an energy of adsorption by up to 0.03 eV (1.3%), a wider cell (where the site was the same) by 0.01 eV (0.4%), and more held layers by 0.01 eV (0.6%), where the percentages are of those energies' mean size. In rev-vdW-DF2 3.5% of the bulk crystal's phonon modes are imaginary, down to 125i cm⁻¹, so it may distort, though this slab didn't. By that functional's static energies this ending would take up more N wherever the film is stable, so a lone fragment here binds to a face that would probably be partly covered. Vibrations are taken on a rigid slab, so by the reduced mass the stretch of a bond to one of its N, other than H's, can be a quarter or more too low. The film is taken to be this form of the crystal, though it may grow in another, or be amorphous.", "method": "Plane-wave PAW DFT. rev-vdW-DF2 made the structures and vibrations, from starts that learned potentials proposed, and r²SCAN+rVV10, optB88-vdW and RPBE are single points on those structures. optB88-vdW is close kin to rev-vdW-DF2, so their agreement shows little, and RPBE has no dispersion, so it binds large fragments too weakly. A star marks what is adsorbed. Each fragment is alone in its cell on a clean face, where a film that grows is crowded and rough. Energies are electronic, with no zero-point energy unless they say so. The slab is Mo72N36, with its lowest 72 atoms held, in a cell of 1.08 nm² by 27.5 Å, with a dipole correction. Its k-mesh is 2×2 shifted for structures and 3×3 shifted for energies, which are extrapolated from a Gaussian smearing of 0.2 eV. Each energy had a search for lower electronic states. rev-vdW-DF2's also tested for a magnet, and the other methods have spin only where it found one. Free molecules and solids were relaxed in rev-vdW-DF2 too, in cells and meshes of their own, and each method has one cutoff for them and the slab. Atoms count as bonded within 1.22 times the sum of their covalent radii plus 0.1 Å, and hollows of different stacking aren't told apart. Wavenumbers are with the slab held still, so by the reduced mass the stretch of a bond to one of its atoms is too low, by up to about half where that atom is much the lighter.", "search": "The learned potential PET-MAD relaxed 112 starts, which were made by docking it at random sites. It then tried 64 changes to the lowest. Another learned potential relaxed 144 more starts. DFT relaxed 5 of the proposed structures.", "known_errors": ["Against 9 binding energies of H, O and small molecules on Ru, Rh and Ir, derived from measurements, the mean absolute error was 0.33 eV (29% of the mean size) in rev-vdW-DF2, 0.49 (43%) in r²SCAN+rVV10, 0.33 (29%) in optB88-vdW and 0.29 (25%) in RPBE. In rev-vdW-DF2, all of them were too strong. RPBE's error is mostly that of NH₃ and two alkanes, which it binds too weakly or not at all. In rev-vdW-DF2, 7 differences between them of over 0.2 eV (0.61 on average) were 25% off, and 100% had the right sign. So rev-vdW-DF2 missed our pass mark (0.2 eV and 25%, with differences under 50% off and 85% right in sign). Trends between faces are barely tested. No measured case had a halogen, a precursor or a large ligand, or was on Mo or a compound.", "In all 26 whole reactions that were checked against tabulated enthalpies (of metal halides, carbonyls and RuO₄), all four methods put the way from the gaseous precursor to the film too far uphill, by a mean 1.6 to 1.9 eV a molecule (47% to 57% of the mean size). Their spread doesn't show this error, and how it's shared among the steps is unknown.", "A random 75 early fragments were searched again, about three times as hard and from another seed. In rev-vdW-DF2 that found a state over 0.1 eV lower (3% of a mean formation energy) in 6 of them, by at most 0.8 eV. The larger ones among them had had about 50 to 65 starts on PET-MAD, where later ones have 112."], "first_starts_that_became_something_else_on_PET-MAD": {"Mo(NH)* + Cl*": 1}, "formation_energy_eV": {"reaction": "Mo(solid) + HCl(g) + NH3(g) → Mo(NH)Cl* + 1.5 H2(g)", "rev-vdW-DF2": -1.75, "r²SCAN+rVV10": -1.83, "optB88-vdW": -1.91, "RPBE": -0.84, "range": "1.07 eV, 68% of their mean size (0.16 eV without RPBE)", "signs": "agree"}, "in_rev-vdW-DF2": {"bonded": "Mo to 4 Mo; Cl to 1 Mo; N to 1 Mo", "bonds_to_the_slab_Å": {"Mo1–Mo(s)": [2.66, 2.66, 2.78, 2.88], "Cl2–Mo(s)": [2.54], "N3–Mo(s)": [2.05]}, "own_bonds_Å": {"Mo1–Cl2": 2.37, "Mo1–N3": 1.86, "N3–H4": 1.02}, "bader_charge_e": -0.66, "bader_charges_e": {"Mo1": 0.72, "Cl2": -0.59, "N3": -1.17, "H4": 0.38}, "work_function_eV": {"clean": 4.15, "with_it": 3.97}, "d_band_centre_of_the_bonded_atoms_when_clean_eV": -0.3, "largest_move_of_a_slab_atom_Å": 0.17, "wavenumbers_cm-1": "95 109 110 173 186 217 320 420 439 637 734 3414", "poses_and_their_eV_above_it_on_the_structures_mesh": [["Mo to 4 Mo; Cl to 1 Mo; N to 1 Mo", 0.0], ["Mo to 4 Mo; Cl to 1 Mo; N to 1 Mo", 0.18], ["Mo to 4 Mo; N to 2 Mo", 0.4], ["Mo to 4 Mo and 1 N; N to 2 Mo", 0.42], ["Mo to 3 Mo and 1 N; Cl to 1 Mo; N to 2 Mo", 0.77]], "structure_Å": "Mo1 0.00 0.00 1.58; Cl2 -1.61 -1.60 2.26; N3 1.31 1.31 1.78; H4 1.82 1.82 2.51; Mo(s) 1.48 1.47 -0.26; Mo(s) -1.56 -1.55 -0.28; Mo(s) 1.35 -1.43 -0.20; Mo(s) -1.42 1.37 -0.20"}, "run_times": ["a search for a fragment's poses with the learned potential PET-MAD (112 atoms): 535 s on 16 vCPUs (Intel Xeon).", "relaxations with a learned potential, and not DFT (112 atoms): 11 s on one shared H100.", "rev-vdW-DF2 relaxation of a slab, 6 runs (108 to 112 atoms): 56 to 644 s each on 16 vCPUs (AMD EPYC, Intel Xeon).", "rev-vdW-DF2 single point on a slab, with a search for lower electronic states, 3 runs (108 to 112 atoms): 31 to 1,487 s each on 16 vCPUs (AMD EPYC, Intel Xeon).", "r²SCAN+rVV10 single point on a slab, with a search for lower electronic states, 2 runs (108 to 112 atoms): 226 to 227 s each on 16 vCPUs (AMD EPYC).", "optB88-vdW single point on a slab, with a search for lower electronic states, 2 runs (108 to 112 atoms): 95 to 121 s each on 16 vCPUs (AMD EPYC, Intel Xeon).", "RPBE single point on a slab, with a search for lower electronic states, 2 runs (108 to 112 atoms): 91 to 122 s each on 16 vCPUs (Intel Xeon).", "rev-vdW-DF2 force constants of an adsorbate by finite differences in the DFT code (112 atoms): 434 s on 16 vCPUs (AMD EPYC)."]}